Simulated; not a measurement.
{"fragment": "BN", "formula": "BN", "face": "RuAl(100)", "about": "Part of a survey of atoms and small clusters of C, B, Si and P, some with N or O, which a precursor or co-reactant might leave in the thermal atomic layer deposition of RuAl on itself. The slab was cut from the crystal at rev-vdW-DF2's lattice (a = 2.993 Å), and is 8.8 Å thick, with its lowest 57% of atoms held and Al outermost. In rev-vdW-DF2 it had the lowest surface energy of 8 endings of 5 low-index faces that aren't polar, each in its smallest cell, at chemical potentials midway between those of the film's equilibria with its two neighbouring solids. In rev-vdW-DF2's tests of this slab with Cl, CO and an adatom, a finer k-mesh than the energies' moved an energy of adsorption by up to 0.02 eV (0.9%), a wider cell (where the site was the same) by 0.02 eV (0.9%), and more held layers by 0.02 eV (1.2%), where the percentages are of those energies' mean size.", "method": "Plane-wave PAW DFT. rev-vdW-DF2 made the structures and vibrations, from starts that learned potentials proposed, and r²SCAN+rVV10, optB88-vdW and RPBE are single points on those structures. optB88-vdW is close kin to rev-vdW-DF2, so their agreement shows little, and RPBE has no dispersion, so it binds large fragments too weakly. A star marks what is adsorbed. Each fragment is alone in its cell on a clean face, where a film that grows is crowded and rough. Energies are electronic, with no zero-point energy unless they say so. The slab is Al48Ru36, with its lowest 48 atoms held, in a cell of 1.07 nm² by 22.5 Å, with a dipole correction. Its k-mesh is 2×2 shifted for structures and 3×3 for energies, which are extrapolated from a Gaussian smearing of 0.2 eV. Each energy had a search for lower electronic states. rev-vdW-DF2's also tested for a magnet, and the other methods have spin only where it found one. Free molecules and solids were relaxed in rev-vdW-DF2 too, in cells and meshes of their own, and each method has one cutoff for them and the slab. Atoms count as bonded within 1.22 times the sum of their covalent radii plus 0.1 Å, and hollows of different stacking aren't told apart. Wavenumbers are with the slab held still, so by the reduced mass the stretch of a bond to one of its atoms is too low, by up to about half where that atom is much the lighter.", "search": "The learned potential PET-MAD relaxed 40 starts, which were made by docking it at random sites. It then tried 16 changes to the lowest. Another learned potential relaxed 48 more starts. DFT relaxed 3 of the proposed structures.", "known_errors": ["Against 9 binding energies of H, O and small molecules on Ru, Rh and Ir, derived from measurements, the mean absolute error was 0.33 eV (29% of the mean size) in rev-vdW-DF2, 0.49 (43%) in r²SCAN+rVV10, 0.33 (29%) in optB88-vdW and 0.29 (25%) in RPBE. In rev-vdW-DF2, all of them were too strong. RPBE's error is mostly that of NH₃ and two alkanes, which it binds too weakly or not at all. In rev-vdW-DF2, 7 differences between them of over 0.2 eV (0.61 on average) were 25% off, and 100% had the right sign. So rev-vdW-DF2 missed our pass mark (0.2 eV and 25%, with differences under 50% off and 85% right in sign). Trends between faces are barely tested. No measured case had a halogen, a precursor or a large ligand, or was on Mo or a compound.", "No measured case had B, Si, P, a bare cluster or a C–C scission, and the error in an energy of formation grows with each atom.", "A random 75 early fragments were searched again, about three times as hard and from another seed. In rev-vdW-DF2 that found a state over 0.1 eV lower (3% of a mean formation energy) in 6 of them, by at most 0.8 eV. The larger ones among them had had about 50 to 65 starts on PET-MAD, where later ones have 112."], "formation_energy_eV": {"reaction": "BH3(g) + NH3(g) → BN* + 3 H2(g)", "rev-vdW-DF2": -0.52, "r²SCAN+rVV10": -0.33, "optB88-vdW": -0.56, "RPBE": 0.02, "range": "0.58 eV, 162% of their mean size (0.23 eV without RPBE)", "signs": "too near zero to tell"}, "in_rev-vdW-DF2": {"bonded": "B to 3 Al and 1 Ru; N to 2 Al", "bonds_to_the_slab_Å": {"B1–Al(s)": [2.1, 2.46, 2.54], "B1–Ru(s)": [2.46], "N2–Al(s)": [1.93, 1.98]}, "own_bonds_Å": {"B1–N2": 1.35}, "bader_charge_e": -1.94, "bader_charges_e": {"B1": 0.23, "N2": -2.17}, "work_function_eV": {"clean": 3.36, "with_it": 3.76}, "d_band_centre_of_the_bonded_atoms_when_clean_eV": -1.24, "largest_move_of_a_slab_atom_Å": 0.16, "wavenumbers_cm-1": "174 230 329 381 443 1365", "poses_and_their_eV_above_it_on_the_structures_mesh": [["B to 3 Al and 1 Ru; N to 2 Al", 0.0], ["B to 4 Al and 1 Ru; N to 2 Al", 0.04], ["B to 4 Al and 1 Ru; N to 2 Al", 0.05]], "structure_Å": "B1 0.00 0.00 1.20; N2 -1.28 0.43 1.26; Ru(s) -0.42 -0.11 -1.23; Al(s) -0.94 2.00 0.10; Al(s) 1.77 0.25 0.10; Al(s) 0.07 -2.24 0.01; Al(s) -2.55 -0.48 0.12"}, "run_times": ["a search for a fragment's poses with the learned potential PET-MAD (86 atoms): 160 s on 16 vCPUs (Intel Xeon).", "relaxations with a learned potential, and not DFT (86 atoms): 6 s on one shared H100.", "rev-vdW-DF2 relaxation of a slab, 4 runs (84 to 86 atoms): 28 to 173 s each on 16 vCPUs (AMD EPYC, Intel Xeon).", "rev-vdW-DF2 single point on a slab, with a search for lower electronic states, 4 runs (84 to 86 atoms): 15 to 283 s each on 16 vCPUs (AMD EPYC).", "r²SCAN+rVV10 single point on a slab, with a search for lower electronic states, 2 runs (84 to 86 atoms): 132 to 244 s each on 16 vCPUs (AMD EPYC, Intel Xeon).", "optB88-vdW single point on a slab, with a search for lower electronic states, 2 runs (84 to 86 atoms): 25 to 35 s each on 16 vCPUs (AMD EPYC).", "RPBE single point on a slab, with a search for lower electronic states, 2 runs (84 to 86 atoms): 26 to 51 s each on 16 vCPUs (AMD EPYC, Intel Xeon).", "rev-vdW-DF2 force constants of an adsorbate by finite differences in the DFT code (86 atoms): 298 s on 16 vCPUs (Intel Xeon)."]}